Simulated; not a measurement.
{"formula": "C11H12AgBrN2", "space_group": "P-1", "property": "effective masses", "method": {"name": "r²SCAN+rVV10 without spin–orbit coupling or phonons, as the bare bands' conductivity masses, averaged over each edge's carriers at 300 K", "program": "The DFT code and BoltzTraP2 26.3.1"}, "notes": ["A carrier's mass is the harmonic mean over directions.", "The distance to the next band is the least at one k-point, among the states within 0.1 eV of the edge.", "Values are capped at 50 mₑ. A heavier mass is only rough, and the interpolation's noise can make it far too light.", "Coordinates of k are in the reciprocal axes of the conventional cell.", "The remaining notes are on the crystal's structure and ground state.", "r²SCAN+rVV10 puts Cu's and Ag's filled d levels too high, so such a compound's gap is typically 0.6 to 1.1 eV too narrow, and can close."], "caution": "Some of these results are doubtful; see the notes after them.", "values": {"electron_mass_mₑ": 6.5, "electron_masses_by_direction_mₑ": {"at 5° from a": 2.9, "at 4° from the normal to the ab plane": 16, "at 19° from [1−10]": 22}, "electron_density_of_states_mass_mₑ": 7.7, "effective_density_of_conduction_states_at_300_K_per_cm3": 5.4e+20, "conduction_bottom_at": "near k = (0.46, 0.6, 0.28)", "distance_to_the_next_conduction_band_eV": 0.29, "hole_mass_mₑ": 1.7, "hole_masses_by_direction_mₑ": {"along a": 0.6, "at 20° from b": 7.8, "normal to the ab plane": "over 50"}, "hole_density_of_states_mass_mₑ": 3.4, "effective_density_of_valence_states_at_300_K_per_cm3": 1.6e+20, "valence_top_at": "zone-boundary point k = (0, 0.5, 0)", "distance_to_the_next_valence_band_eV": 0.75}, "structure": {"cell": {"a": 6.232, "b": 8.533, "c": 11.716, "alpha": 68.21, "beta": 85.33, "gamma": 69.84}, "sites": [["Ag", "1a", 0, 0, 0], ["Ag", "1d", 0.5, 0, 0], ["C", "2i", 0.0364, 0.2814, 0.5315], ["C", "2i", 0.099, 0.7971, 0.6565], ["C", "2i", 0.1306, 0.1354, 0.3839], ["C", "2i", 0.1313, 0.7513, 0.9816], ["C", "2i", 0.1458, 0.5728, 0.2034], ["C", "2i", 0.1732, 0.843, 0.7555], ["C", "2i", 0.1927, 0.6507, 0.5085], ["C", "2i", 0.1976, 0.1744, 0.4778], ["C", "2i", 0.26, 0.6904, 0.6017], ["C", "2i", 0.2623, 0.4511, 0.0342], ["C", "2i", 0.2656, 0.5254, 0.9099], ["N", "2i", 0.181, 0.5909, 0.0757], ["N", "2i", 0.1838, 0.7086, 0.8797], ["H", "2i", -0.0353, 0.6354, 0.2149], ["H", "2i", 0.0539, 0.97, 0.7578], ["H", "2i", 0.091, 0.31, 0.6048], ["H", "2i", 0.1996, 0.431, 0.2608], ["H", "2i", 0.2554, 0.0496, 0.343], ["H", "2i", 0.2452, 0.6387, 0.2296], ["H", "2i", 0.3077, 0.3124, 0.0951], ["H", "2i", 0.3178, 0.4628, 0.8426], ["H", "2i", 0.3189, 0.5683, 0.4661], ["H", "2i", 0.342, 0.8574, 0.7383], ["H", "2i", 0.3758, 0.1211, 0.5104], ["H", "2i", 0.4396, 0.6399, 0.6313], ["Br", "2i", 0.4877, 0.1572, 0.7745]], "relaxed_in": "r²SCAN+rVV10", "starting_structure": "a measured one from the Crystallography Open Database"}, "ground_state": {"method": "r²SCAN+rVV10", "program": "dft", "energy_above_hull_meV_per_atom": 204, "magnetic_order": "none"}, "notes_on_the_results": {"notes": ["Holes, whose edge lies at the zone-boundary point k = (0, 0.5, 0): 0.60 mₑ along a, 7.78 at 20° from b and 250 normal to the ab plane, with a harmonic mean of 1.67. Their density-of-states mass, with all bands and valleys, is 3.44 mₑ. At the edge's own wavevector, the next band lies 0.82 eV lower. Among the states within 0.1 eV of the edge, that vertical distance falls to about 0.75 eV.", "The remaining notes are on the crystal's structure and ground state.", "Its volume ends 6% smaller than in the measured structure from which it began. The calculation leaves out thermal and zero-point expansion."], "on_the_method": {"known_error": "We have no test on bands as narrow as its electrons', whose masses depend strongly on the functional, and whose real carriers often hop as small polarons, while in our tests the holes' masses of nine semiconductors were 13% off HSE06's."}}, "run_times": {"this_property": ["r²SCAN+rVV10 single point with band energies, 6 runs (54 atoms, 24 k-points): from 5 s (bands at 1 k-point) to 55 s (bands at 291 k-points) on 16 vCPUs, summing to 3.6 min.", "BoltzTraP2, band interpolation and Boltzmann transport (54 atoms, 4 bands, 573 irreducible k-points): 5 s on 4 vCPUs (Intel Xeon).", "Together these used 58 vCPU-minutes."]}}